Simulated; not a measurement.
{"formula": "K2Sn(OH)6", "space_group": "R-3", "property": "lattice thermal conductivity", "of": {"temperature_K": 600}, "method": {"name": "the phonons' Boltzmann equation with three-phonon, four-phonon and isotope scattering, and wave-like tunnelling between branches, on forces from r²SCAN", "program": "The DFT code, phono3py 4.13 and FourPhonon 1.3, with our own scripts for the force constants", "known_error": "In our tests near 300 K, some in PBEsol, crystals that were too anharmonic for this method or had imaginary modes came out at 0.3 to 4 times the measured value."}, "notes": ["Wavevectors q are in the reciprocal axes of the conventional cell.", "The values leave out spin–orbit coupling.", "The remaining notes are on the crystal's structure and ground state.", "The gap in r²SCAN is typically 20 to 30% too narrow, by our tests."], "caution": "Some of these results are doubtful; see the notes after them.", "values": {"conductivity_W_per_m_K": null}, "structure": {"cell": {"a": 6.553, "c": 12.604}, "sites": [["K", "6c", 0, 0, 0.2884], ["Sn", "3a", 0, 0, 0], ["O", "18f", 0.04, 0.4611, 0.7598], ["H", "18f", 0.0043, 0.562, 0.8038]], "relaxed_in": "r²SCAN", "starting_structure": "a measured one from the Crystallography Open Database"}, "ground_state": {"method": "r²SCAN", "program": "dft", "energy_above_hull_meV_per_atom": 0, "magnetic_order": "none"}, "notes_on_the_results": {"notes": ["The conductivity isn't settled, since in displacements as large as thermal motion's at 600 K the cubic forces are 30.0% of the harmonic ones, and we trust force constants of the lattice at rest only up to 30%. The fitted force constants give no imaginary phonon.", "The calculation gives its phonons a mean width of 23.5% of their frequencies, counting none as over 100%, which is too wide for the method, whose limit is 8%. That width may be the method's error, since the crystal has stiff bonds, with phonons up to 3559 cm⁻¹, and where such bonds swing, as in a molecular ion, this method can overstate four-phonon scattering. Without four-phonon scattering, whose calculated rates are unsure once they are so high, the mean width would be 5.7%. The solution itself came to 1.99 W/(m K), as a mean over directions. That and the figures below may be far off, and count as no values. In our tests, crystals that were too anharmonic mostly came out at 0.4 to 0.9 times their measured conductivities, but CuI at 4 times. The force constants were fitted to the forces in 92 randomly displaced supercells, with Born charges found by perturbation theory with r²SCAN.", "By direction, the solution came to 1.91 W/(m K) in the plane of a and b, and 2.14 along c.", "The heat capacity is 3.02 MJ/(m³ K). In displacements as large as classical thermal motion's, the cubic forces are 30% of the harmonic ones. The strongest bonds set that figure, which says little of a loosely held atom. Over all the modes, most of which carry little heat, the phonons' widths are on average 23.5% of their frequencies, and would be 5.7% without four-phonon scattering. Four-phonon collisions make 28% of the scattering of those that carry the heat.", "Half of the heat is carried by phonons below 52 cm⁻¹, and nine tenths below 143, in a spectrum that reaches 3559 and whose widest gap runs from 1103 to 3447. Half is carried by free paths of over 5.6 nm, in modes that hold 0.91% of the heat capacity. Half is carried by phonons that are faster than 2.6 km/s, and half by those that live longer than 1.9 ps. These medians follow whichever modes still carry the heat, so more scattering can raise them.", "By frequency, in steps of 50 cm⁻¹ from zero, the shares of the heat are 49, 37, 5, 1, 1, 2, 0, 0 and 2%, with 4% above 450. By branch, counted from the lowest at each wavevector, the first 6 carry 27, 36, 21, 1, 1 and 1%, and the other 39 together 12%.", "These are the 8 modes with the largest shares of the heat on this mesh of 441 wavevectors, each with its number of equivalent wavevectors, its frequency, speed and lifetime, and their joint share: branch 2 at q = (1/7, 0, 0), ×6, 23 cm⁻¹, 3.8 km/s, 8.9 ps, 8.9%; branch 3 at q = (1/7, 0, 0), ×6, 36 cm⁻¹, 4.6 km/s, 4.5 ps, 6.7%; branch 1 at q = (1/7, 0, 0), ×6, 19 cm⁻¹, 3.3 km/s, 5.0 ps, 3.9%; branch 2 at q = (1/7, 0, 1/3), ×6, 25 cm⁻¹, 2.6 km/s, 5.3 ps, 2.5%; branch 3 at q = (0, 0, 1/3), ×2, 37 cm⁻¹, 4.1 km/s, 4.9 ps, 2.3%; branch 2 at q = (2/7, 0, 0), ×6, 44 cm⁻¹, 3.5 km/s, 3.4 ps, 2.2%; branch 1 at q = (1/7, 0, 1/3), ×6, 24 cm⁻¹, 2.5 km/s, 4.9 ps, 2.1%; branch 3 at q = (0, 1/7, 1/3), ×6, 52 cm⁻¹, 4.0 km/s, 1.9 ps, 2.0%. The modes nearest Γ also stand for the longer waves that the mesh misses, so their shares, and those of the lowest frequencies, depend on the mesh. The four-phonon rates are sampled at random, so the lifetime and share of a mode that is scattered mostly that way can be far off.", "It would be 19% higher without four-phonon scattering, the same with one isotope of each element, and the same by relaxation times, which treat every collision as resisting the flow. Tunnelling between modes gives 56% of it, or 1.1 W/(m K), which is left out of the shares of the heat above. Our own correction for the longest sound waves, which phono3py's mesh samples poorly, gives 7% of the conductivity. In grains of 100 nm, whose walls scatter every phonon, it is 1.90 W/(m K), or 95% as much. Of the heat in those grains, tunnelling aside, half is carried below 55 cm⁻¹ and nine tenths below 178, and the lowest three branches carry 82%. With the bulk crystal's tunnelling, the conductivity within such a grain is 1.83 W/(m K) along a, 1.83 along b and 2.05 along c. Tunnelling isn't calculated again for the mean values without four-phonon scattering, with one isotope of each element and in grains, but is held at 1.1 W/(m K).", "By the fitted force constants, the lowest optical mode at Γ is 99 cm⁻¹, moving the atoms mostly perpendicular to c, with 75% of its kinetic energy on K and 23% on O; and the lowest mode of the waves that double the cell, at q = (1/2, 0, 1/2), is 39 cm⁻¹, with 45% of its kinetic energy on Sn, 34% on O and 20% on K. Under 40 cm⁻¹ the fit can be off by tens of cm⁻¹, and can hide a weak instability.", "At 600 K its phonons are strongly damped. Heat then also shifts their frequencies, which is left out, and can change the value by a third or more. The widths and the four-phonon share may be too high, and the conductivity too low, since the crystal has stiff bonds, with phonons up to 3559 cm⁻¹, and where such bonds swing, as in a molecular ion, this method can overstate four-phonon scattering. Hydrogen's zero-point motion is large, and its effect on the force constants is left out. In our test, r²SCAN gave LiH 1.5 times its measured conductivity, and NaH 3 times a pressed pellet's.", "A separate calculation of its harmonic spectrum, by frozen waves, found no imaginary mode at its own wavevectors."]}, "run_times": {"this_property": ["Drawing of randomly displaced supercells: 2 s on 4 vCPUs (Intel Xeon).", "r²SCAN single point, 34 runs: from 11 s (45 atoms, 6 k-points) to 21 s (75 atoms, 4 k-points) on 4 vCPUs (AMD EPYC), summing to 8.7 min.", "r²SCAN single point, 62 runs: from 7 s (60 atoms, 2×2×2 k-mesh) to 14 s (75 atoms, 9 k-points) on 16 vCPUs (AMD EPYC), summing to 10 min.", "r²SCAN DFPT permittivity and Born charges with their ground state (15 atoms, 4×4×4 k-mesh, further k-points of its own for the field's response): 9 s on 16 vCPUs (AMD EPYC).", "phono3py and FourPhonon, phonon Boltzmann transport with three-phonon scattering and randomly sampled four-phonon processes, after a fit of force constants to given forces (15 atoms, 441 three-phonon q-points): 3.8 min on 16 vCPUs (Intel Xeon).", "Together these used 4.3 vCPU-hours."]}}